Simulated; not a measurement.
{"formula": "La2MgO2Se2", "space_group": "P-4m2", "property": "spin–orbit splittings at the band edges", "method": {"name": "r²SCAN with spin–orbit coupling", "program": "dft", "known_error": "In our tests on 11 semiconductors with no atom heavier than tellurium, r²SCAN's split-off energies were typically 5% under the measured ones (in Carrier and Wei, arXiv:cond-mat/0403409), while its gaps are usually too narrow, and its spin splittings have had only one test against measurement (Sakano et al., arXiv:1205.3005)."}, "notes": ["The bands, and so the gap, were made self-consistent with spin–orbit coupling, with no atom moved.", "Coordinates of k are in the reciprocal axes of the conventional cell.", "The remaining notes are on the crystal's structure and ground state.", "The gap in r²SCAN is typically 20 to 30% too narrow, by our tests."], "caution": "Some of these results are doubtful; see the notes after them.", "values": {"r²SCAN_gap_without_the_coupling_eV": 3.18, "r²SCAN_gap_with_the_coupling_eV": 3.09, "valence_top_at": "Γ", "conduction_bottom_at": "near k = (0, 0, 0.28)", "valence_spin_splitting_meV": 1, "valence_spin_splitting_coefficient_α_eV_Å": 0.08, "conduction_spin_splitting_meV": 0}, "structure": {"cell": {"a": 4.05, "c": 9.329}, "sites": [["La", "2g", 0, 0.5, 0.3676], ["Mg", "1a", 0, 0, 0], ["O", "1c", 0.5, 0.5, 0.5], ["O", "1d", 0, 0, 0.5], ["Se", "2g", 0, 0.5, 0.825]], "relaxed_in": "r²SCAN", "starting_structure": "a calculated one, made by putting other elements into a structure from the Materials Project or the Crystallography Open Database and relaxing it with the learned potential PET-OMat"}, "ground_state": {"method": "r²SCAN", "program": "dft", "energy_above_hull_meV_per_atom": 53, "magnetic_order": "none"}, "notes_on_the_results": {"notes": ["Without the coupling, the valence edge at Γ has three levels within 475 meV. With it, the second pair of levels there lies 119 meV lower than the first, and the third 595 meV lower. The closest fit to one threefold level has a split-off energy of 250 meV. That doesn't count as a value, since levels so far apart may be unrelated, and fit by chance.", "Without the coupling, the conduction edge isn't a threefold level that lies clear of the other bands, so it gets no split-off energy.", "Spins at the valence edge: the band's two branches lie within 1 meV of each other. Near Γ they part by 2αk, with a linear coefficient α of 0.08 eV Å across [0 0 1] and next to nothing along it. The two branches carry next to no spin.", "Spins at the conduction edge: the band's two branches lie within 1 meV of each other. The edge lies 0.151 Å⁻¹ from Z, where time reversal makes them meet, and 2.2 meV lower than the band there. That is more than the splitting, so the edge has been moved by something else, and no Rashba coefficient describes it."]}, "run_times": {"this_property": ["r²SCAN+SOC single point with band energies (7 atoms, 64 k-points, with a search for the band edges): 1.8 min on 16 vCPUs (AMD EPYC)."]}}